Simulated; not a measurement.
{"formula": "Li2CeN2", "space_group": "P-3m1", "property": "band gap", "method": {"name": "HSE06, without phonons or spin–orbit coupling, but for the values that name the coupling", "program": "dft", "known_error": "In our three tests on gaps that end in an empty f level, HSE06 without spin–orbit coupling lay 0 to 1.1 eV above the measured optical gap."}, "notes": ["HSE06's band edges were sought on its k-mesh, at points where the ground state's bands lie at or near their edges, and where its own levels pointed to a narrower gap. So a place that symmetry doesn't fix is usually taken from those bands, and is only rough.", "Coordinates of k are in the reciprocal axes of the conventional cell."], "values": {"band_gap_eV": 2.71, "gap_type": "indirect", "valence_top_at": "K", "conduction_bottom_at": "near k = (0.17, 0.17, 0.5)", "least_direct_gap_eV": 2.8, "least_direct_gap_at": "K", "band_gap_with_spin_orbit_eV": 2.67}, "structure": {"cell": {"a": 3.575, "c": 5.44}, "sites": [["Li", "2d", "1/3", "2/3", 0.396], ["Ce", "1a", 0, 0, 0], ["N", "2d", "1/3", "2/3", 0.7726]], "relaxed_in": "r²SCAN", "starting_structure": "a calculated one from the Materials Project"}, "ground_state": {"method": "r²SCAN", "program": "dft", "energy_above_hull_meV_per_atom": 0, "band_gap_eV": 1.44, "magnetic_order": "none"}, "notes_on_the_results": {"notes": ["The gap with spin–orbit coupling is HSE06's, less the 0.04 eV that the coupling takes from the gap in r²SCAN on this structure."]}, "run_times": {"this_property": ["HSE06 single point with band energies (5 atoms, 288 k-points, bands at 1 k-point): 24 s on 16 vCPUs (AMD EPYC).", "r²SCAN+SOC single point with band energies (5 atoms, 240 k-points, with a search for the band edges over many further k-points): 9 s on 16 vCPUs (AMD EPYC).", "Together these used 8.8 vCPU-minutes.", "Of these, the runs added for a study of the band edges with spin–orbit coupling (methods run: r²SCAN+SOC) used 2.4 vCPU-minutes.", "A calculation may also rest on runs that weren't added for it."]}}